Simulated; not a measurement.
{"formula": "CsBaCr3F12", "space_group": "C2/c", "property": "refractive index and optical absorption", "method": {"name": "r²SCAN+U by independent particles, moved to HSE06's gap, without excitons, local fields, phonons or spin–orbit coupling", "program": "dft", "known_error": "We have no test on magnets, and in our tests on 54 other crystals with direct gaps over 1.2 eV, it missed the refractive index measured below the gap by 3% on average."}, "notes": ["In a magnet one shift for all transitions is crude, and those within an ion's own shell, which colour many such crystals, are missing. Its magnetic order, with its orbitals, has less symmetry than the given structure, and so adds to any difference between polarisations. Domains, or warmth, would average that part out.", "The onsets share the error of HSE06's gap. In our tests on 44 magnetic insulators of 3d metals, HSE06 missed the measured gap, mostly an edge of absorption, by 0.7 eV on average, and was usually too wide.", "The remaining notes are on the crystal's structure and ground state.", "In our tests on five chlorides and bromides, the gap in r²SCAN with a U was up to 1.5 eV too narrow. We have tested no fluoride, whose gap may be several eV too narrow.", "r²SCAN+U can choose the wrong magnetic order, or give one to a crystal that really has none."], "caution": "Some of these results are doubtful; see the notes after them.", "values": {"refractive_index_at_long_wavelengths": 1.52, "electronic_permittivity": 2.32, "refractive_index_at_589_nm": 1.53, "refractive_index_at_589_nm_by_polarisation": {"at 18° from a": 1.52, "at 18° from b": 1.52, "perpendicular to the ab plane": 1.56}, "birefringence_at_long_wavelengths": 0.036, "birefringence_at_589_nm": 0.038, "abbe_number": 66, "onset_of_direct_absorption_at_1_per_μm_eV": 5.59, "onset_above_band_gap_eV": 0.59, "onset_of_direct_absorption_at_10_per_μm_eV": 8.12, "direct_absorption_at_589_nm_per_μm": 0, "efficiency_of_an_ideal_solar_cell_0.5_μm_thick_by_direct_absorption_percent": 0.0}, "structure": {"cell": {"a": 17.181, "b": 9.883, "c": 14.988, "beta": 124.3}, "sites": [["Cs", "8f", 0.113, 0.1099, 0.4645], ["Ba", "8f", 0.1295, 0.3703, 0.0011], ["Cr", "8f", 0.0935, 0.1836, 0.7268], ["Cr", "8f", 0.0986, 0.4471, 0.2364], ["Cr", "8f", 0.2219, 0.1319, 0.2701], ["F", "4e", 0, 0.3901, 0.25], ["F", "4e", 0, 0.8765, 0.25], ["F", "8f", 0.0031, 0.1655, 0.5784], ["F", "8f", 0.0199, 0.4126, 0.0863], ["F", "8f", 0.0496, 0.3694, 0.7053], ["F", "8f", 0.1247, 0.0034, 0.2356], ["F", "8f", 0.1396, 0.2635, 0.2684], ["F", "8f", 0.1702, 0.1561, 0.1235], ["F", "8f", 0.1741, 0.4925, 0.3824], ["F", "8f", 0.1786, 0.2022, 0.8791], ["F", "8f", 0.1837, 0.2342, 0.6957], ["F", "8f", 0.197, 0.4861, 0.2155], ["F", "8f", 0.2237, 0.3939, 0.5817]], "relaxed_in": "r²SCAN+U (U = 1 eV on Cr)", "starting_structure": "a measured one from the Crystallography Open Database"}, "ground_state": {"method": "r²SCAN+U", "program": "dft", "energy_above_hull_meV_per_atom": 1, "magnetic_order": "ferrimagnetic", "kind_of_order_is_decided_in_this_method": false}, "notes_on_the_results": {"notes": ["Every transition is moved up by 1.78 eV, which makes the least direct gap 5.05 eV, as in HSE06. The band gap in HSE06 is 5.00 eV, and without a phonon or the flip of a spin nothing is absorbed between the two.", "The transition across r²SCAN+U's least direct gap, at Γ, is forbidden or nearly so: its Kane energy 2|p|²/m is under 0.01 eV. No transition at that point up to 3.0 eV higher has a mean Kane energy of 1 eV.", "Direct absorption that is under 1 per μm, but can still matter in a thick piece, begins at the least direct gap of 5.05 eV.", "Some polarisation reaches 1 per μm at 5.26 eV, but from 5.39 to 5.54 eV none does, and only at 7.30 eV do they all. The first polarisation lies at 33° from b and the last perpendicular to the ab plane, 88° apart. In between, the strongest absorption falls back to 0.30 per μm, at 5.43 eV.", "Up to 12 eV, the mean ε₂, smoothed by 0.1 eV, has peaks of 2.2 at 9.1 eV and 2.4 at 10.7 eV.", "A weaker band lies below the main absorption, and the onset at 1 per μm may be either's.", "The remaining notes are on the crystal's structure and ground state.", "The magnetic order is undecided, since the lowest states are too close to rank with confidence. Its opposed Cr moments are equal, as in an antiferromagnet, and it counts as ferrimagnetic only because no symmetry relates their sites.", "In its magnetic order, a distortion shifts atoms by up to 0.01 Å, which is averaged out in the structure that is given."]}, "run_times": {"this_property": ["HSE06 single point with band energies (68 atoms, 6 k-points, bands at 2 k-points, spin-polarised): 68 s on 32 vCPUs (AMD EPYC).", "r²SCAN+U single point with independent-particle optics (68 atoms, 48 k-points, 586 bands, k·p interpolation between the k-points, spin-polarised): 6.2 min on 16 vCPUs (AMD EPYC).", "r²SCAN+U single point with independent-particle optics (68 atoms, 48 k-points, 1 k-point for the optics, 189 empty bands, spin-polarised): 11 min on 16 vCPUs (AMD EPYC).", "Together these used 5.2 vCPU-hours."]}}